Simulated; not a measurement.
{"formula": "MgPtAu2", "space_group": "I-4m2", "property": "electric field gradients and quadrupole couplings", "method": {"name": "r²SCAN", "program": "dft", "known_error": "These runs use's own PAW data, which differ from the ground state's."}, "notes": ["The gradients are for atoms at rest. Vzz is the tensor's principal value of largest size. A coupling is the size of eQVzz/h, for the isotope's tabulated quadrupole moment Q (Stone, IAEA, INDC(NDS)-0833, 2021). A site's number counts its element's sites in the structure's order.", "Spin–orbit coupling is left out, which can move the gradients at and beside Pt and Au. In our tests it moved some heavy elements' by next to nothing, and Bi's in Bi₂Se₃ by over half.", "We haven't compared a gradient at Pt with measurement, so the known error doesn't cover it."], "caution": "Some of these results are doubtful; see the notes after them.", "values": {"sites": {"Mg": {"Vzz_1e21_V_per_m2": -0.54, "asymmetry": 0.0, "isotope": "25Mg", "quadrupole_coupling_size_MHz": 2.59, "highest_NQR_line_MHz": 0.776}, "Pt": {"Vzz_1e21_V_per_m2": 11.0, "asymmetry": 0.0}, "Au1": {"Vzz_1e21_V_per_m2": -16.2, "asymmetry": 0.0, "Vzz_axis": "along c", "isotope": "197Au", "quadrupole_coupling_size_MHz": 215, "highest_NQR_line_MHz": 107}, "Au2": {"Vzz_1e21_V_per_m2": 17.8, "asymmetry": 0.0, "Vzz_axis": "along c", "isotope": "197Au", "quadrupole_coupling_size_MHz": 235, "highest_NQR_line_MHz": 118}}}, "structure": {"cell": {"a": 4.038, "c": 8.112}, "sites": [["Mg", "2a", 0, 0, 0], ["Pt", "2c", 0, 0.5, 0.25], ["Au", "2b", 0, 0, 0.5], ["Au", "2d", 0, 0.5, 0.75]], "relaxed_in": "r²SCAN", "starting_structure": "a calculated one from the Alexandria database"}, "ground_state": {"method": "r²SCAN", "program": "dft", "energy_above_hull_meV_per_atom": 45, "magnetic_order": "none"}, "notes_on_the_results": {"notes": ["By Löwdin's projections in the DFT code, Au1's d orbitals hold 9.79 electrons, and dxy + dx²−y² − (dxz + dyz)/2 − dz² is +0.02, with z along the axis of Vzz; Au2's d orbitals hold 9.75 electrons, and dxy + dx²−y² − (dxz + dyz)/2 − dz² is −0.02, with z along the axis of Vzz. These counts move charge from anions to cations, so they compare only between sites with like neighbours, and to about 0.03 electron. A positive imbalance makes Vzz more positive, but uneven p orbitals, which aren't counted, often outweigh it.", "The gradient at Pt is what is left of large parts that cancel.", "The gradient at Au1 and Au2 is less sure than the known error says. Those of linear gold(I) were 11 to 38% too small, and those of square-planar gold(III) up to 1.9 mm/s off, most of all where the measured one is near zero.", "At Mg and Pt, a coarser mesh of k-points may change the gradient by up to a quarter, or by 0.04 × 10²¹ V/m² where it is small.", "The remaining notes are on the crystal's structure and ground state.", "The crystal lies 45 meV per atom above another structure of this formula, one from Alexandria in space group P4/mmm."]}, "run_times": {"this_property": ["r²SCAN single point with electric field gradients (4 atoms, 16,000 k-points): 2.1 min on 4 vCPUs (Intel Xeon).", "r²SCAN single point with electric field gradients on a coarser k-mesh as a check (4 atoms, 6,400 k-points): 87 s on 4 vCPUs (Intel Xeon).", "r²SCAN single point (4 atoms, 3,200 k-points): 25 s on 4 vCPUs (AMD EPYC).", "Together these used 16 vCPU-minutes."]}}